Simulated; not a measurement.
{"formula": "C14H11NO4S", "space_group": "P-1", "property": "electric field gradients and quadrupole couplings", "method": {"name": "r²SCAN+rVV10", "program": "dft", "known_error": "In our tests on 74 crystals, 83 quadrupole couplings of various elements lay typically 10% from the measured ones, and within 25% four times in five, though small ones can be far off."}, "notes": ["The gradients are for atoms at rest. Vzz is the tensor's principal value of largest size. A coupling is the size of eQVzz/h, for the isotope's tabulated quadrupole moment Q (Stone, IAEA, INDC(NDS)-0833, 2021). A site's number counts its element's sites in the structure's order.", "Our tests had no ²H, and no ¹⁴N in a molecule. Where water or a CH₃, NH₃ or NH₄ group turns, a measured coupling is an average, and can be far smaller.", "The remaining notes are on the crystal's structure and ground state.", "In a crystal of molecules, the gap in r²SCAN+rVV10 was typically 35 to 45% narrower than by G₀W₀ in our tests."], "caution": "Some of these results are doubtful; see the notes after them.", "values": {"sites": {"C1": {"Vzz_1e21_V_per_m2": 2.99, "asymmetry": 0.23}, "C2": {"Vzz_1e21_V_per_m2": 3.47, "asymmetry": 0.14}, "C3": {"Vzz_1e21_V_per_m2": 1.97, "asymmetry": 0.17}, "C4": {"Vzz_1e21_V_per_m2": 2.27, "asymmetry": 0.17}, "C5": {"Vzz_1e21_V_per_m2": 3.5, "asymmetry": 0.13}, "C6": {"Vzz_1e21_V_per_m2": -3.39, "asymmetry": 0.08}, "C7": {"Vzz_1e21_V_per_m2": 2.66, "asymmetry": 0.19}, "C8": {"Vzz_1e21_V_per_m2": 3.34, "asymmetry": 0.18}, "C9": {"Vzz_1e21_V_per_m2": -2.27, "asymmetry": 0.37}, "C10": {"Vzz_1e21_V_per_m2": 2.37, "asymmetry": 0.2}, "C11": {"Vzz_1e21_V_per_m2": 4.03, "asymmetry": 0.73}, "C12": {"Vzz_1e21_V_per_m2": 1.99, "asymmetry": 0.8}, "C13": {"Vzz_1e21_V_per_m2": 4.68, "asymmetry": 0.18}, "C14": {"Vzz_1e21_V_per_m2": -3.17, "asymmetry": 0.78}, "H1": {"Vzz_1e21_V_per_m2": 2.9, "asymmetry": 0.09, "isotope": "2H", "quadrupole_coupling_size_MHz": 0.201, "highest_NQR_line_MHz": 0.155}, "H2": {"Vzz_1e21_V_per_m2": 2.87, "asymmetry": 0.04, "isotope": "2H", "quadrupole_coupling_size_MHz": 0.198, "highest_NQR_line_MHz": 0.151}, "H3": {"Vzz_1e21_V_per_m2": 2.8, "asymmetry": 0.04, "isotope": "2H", "quadrupole_coupling_size_MHz": 0.194, "highest_NQR_line_MHz": 0.147}, "H4": {"Vzz_1e21_V_per_m2": 2.81, "asymmetry": 0.08, "isotope": "2H", "quadrupole_coupling_size_MHz": 0.194, "highest_NQR_line_MHz": 0.149}, "H5": {"Vzz_1e21_V_per_m2": 2.87, "asymmetry": 0.05, "isotope": "2H", "quadrupole_coupling_size_MHz": 0.198, "highest_NQR_line_MHz": 0.151}, "H6": {"Vzz_1e21_V_per_m2": 2.83, "asymmetry": 0.05, "isotope": "2H", "quadrupole_coupling_size_MHz": 0.195, "highest_NQR_line_MHz": 0.149}, "H7": {"Vzz_1e21_V_per_m2": 2.8, "asymmetry": 0.05, "isotope": "2H", "quadrupole_coupling_size_MHz": 0.194, "highest_NQR_line_MHz": 0.147}, "H8": {"Vzz_1e21_V_per_m2": 2.68, "asymmetry": 0.08, "isotope": "2H", "quadrupole_coupling_size_MHz": 0.185, "highest_NQR_line_MHz": 0.143}, "H9": {"Vzz_1e21_V_per_m2": 2.7, "asymmetry": 0.09, "isotope": "2H", "quadrupole_coupling_size_MHz": 0.186, "highest_NQR_line_MHz": 0.144}, "H10": {"Vzz_1e21_V_per_m2": 2.92, "asymmetry": 0.07, "isotope": "2H", "quadrupole_coupling_size_MHz": 0.202, "highest_NQR_line_MHz": 0.155}, "H11": {"Vzz_1e21_V_per_m2": 2.81, "asymmetry": 0.07, "isotope": "2H", "quadrupole_coupling_size_MHz": 0.194, "highest_NQR_line_MHz": 0.149}, "O1": {"Vzz_1e21_V_per_m2": 17.2, "asymmetry": 0.67, "isotope": "17O", "quadrupole_coupling_size_MHz": 10.7, "highest_NQR_line_MHz": 2.98}, "O2": {"Vzz_1e21_V_per_m2": 11.7, "asymmetry": 0.02, "isotope": "17O", "quadrupole_coupling_size_MHz": 7.22, "highest_NQR_line_MHz": 2.17}, "O3": {"Vzz_1e21_V_per_m2": 11.6, "asymmetry": 0.03, "isotope": "17O", "quadrupole_coupling_size_MHz": 7.19, "highest_NQR_line_MHz": 2.16}, "O4": {"Vzz_1e21_V_per_m2": 16.1, "asymmetry": 0.47, "isotope": "17O", "quadrupole_coupling_size_MHz": 9.96, "highest_NQR_line_MHz": 2.87}, "N": {"Vzz_1e21_V_per_m2": 5.61, "asymmetry": 0.79, "Vzz_axis": "at 47° to its shortest bond (to C)", "isotope": "14N", "quadrupole_coupling_size_MHz": 2.77, "highest_NQR_line_MHz": 2.62}, "S": {"Vzz_1e21_V_per_m2": 3.4, "asymmetry": 0.04, "isotope": "33S", "quadrupole_coupling_size_MHz": 5.71, "highest_NQR_line_MHz": 2.86}}}, "structure": {"cell": {"a": 8.144, "b": 8.648, "c": 10.074, "alpha": 99.34, "beta": 93.1, "gamma": 115.25}, "sites": [["C", "2i", 0.0206, 0.2277, 0.0395], ["C", "2i", 0.0185, 0.5309, 0.8298], ["C", "2i", 0.0289, 0.2819, 0.4694], ["C", "2i", 0.0546, 0.8924, 0.3578], ["C", "2i", 0.0901, 0.691, 0.9213], ["C", "2i", 0.1051, 0.8349, 0.4681], ["C", "2i", 0.1287, 0.1647, 0.6889], ["C", "2i", 0.166, 0.5525, 0.2257], ["C", "2i", 0.202, 0.3102, 0.0976], ["C", "2i", 0.2132, 0.3398, 0.5173], ["C", "2i", 0.2598, 0.2804, 0.6255], ["C", "2i", 0.274, 0.4692, 0.1895], ["C", "2i", 0.3467, 0.8493, 0.6214], ["C", "2i", 0.4672, 0.5215, 0.2373], ["H", "2i", 0.0081, 0.6726, 0.6159], ["H", "2i", 0.0365, 0.894, 0.0345], ["H", "2i", 0.1082, 0.4713, 0.8022], ["H", "2i", 0.1607, 0.9828, 0.3105], ["H", "2i", 0.1721, 0.1211, 0.7731], ["H", "2i", 0.2246, 0.6778, 0.2955], ["H", "2i", 0.2334, 0.7532, 0.9649], ["H", "2i", 0.2948, 0.7074, 0.6064], ["H", "2i", 0.3021, 0.8973, 0.7131], ["H", "2i", 0.3195, 0.4312, 0.4707], ["H", "2i", 0.4952, 0.911, 0.6318], ["O", "2i", 0.2875, 0.8982, 0.506], ["O", "2i", 0.343, 0.0935, 0.1381], ["O", "2i", 0.4367, 0.2453, 0.9492], ["O", "2i", 0.4465, 0.3329, 0.6704], ["N", "2i", 0.4602, 0.5799, 0.8093], ["S", "2i", 0.3826, 0.2473, 0.0829]], "relaxed_in": "r²SCAN+rVV10", "starting_structure": "a measured one from the Crystallography Open Database"}, "ground_state": {"method": "r²SCAN+rVV10", "program": "dft", "energy_above_hull_meV_per_atom": 287, "magnetic_order": "none"}, "notes_on_the_results": {"notes": ["By Löwdin's projections, N's p orbital along the axis of Vzz holds 1.15 electrons, and the two across it 1.45 each on average. These counts move charge from anions to cations, so they compare only between sites with like neighbours, and to about 0.03 electron. In our tests such counts followed large changes of a gradient, but not always those of about 10%.", "Where the asymmetry is near 1, Vzz's sign and axis say little.", "The remaining notes are on the crystal's structure and ground state.", "Its volume ends 5% smaller than in the measured structure from which it began. The calculation leaves out thermal and zero-point expansion."]}, "run_times": {"this_property": ["r²SCAN+rVV10 single point with electric field gradients (62 atoms, 64 k-points): 26 s on 16 vCPUs (Intel Xeon).", "r²SCAN+rVV10 single point (62 atoms, 64 k-points): 25 s on 16 vCPUs (AMD EPYC).", "Together these used 14 vCPU-minutes."]}}